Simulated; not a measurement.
{"formula": "TiRhIrAl", "space_group": "F-43m", "property": "relaxed structure and formation energy", "method": {"name": "r²SCAN", "program": "our DFT code", "known_error": "On alloys and other crystals with few anions or none in our tests, it missed measured formation enthalpies by 0.05 eV per atom and volumes by 1.5% on average. Its competing phases and elements may have used any of our builds. Put on one zero, their energies agreed within 0.13 meV per atom in nine of ten, but about one magnetic run in fifty ended in another state."}, "notes": ["A learned potential took the relaxation's first steps, and DFT finished it. No distortion of lower symmetry was looked for, except any that an order of spins or orbitals brings, so the crystal may be unstable against one.", "The values with spin–orbit coupling rest on a further run, with no atom moved and the spins started along c. All the others leave it out. In our tests on six compounds, our DFT code and VASP differed by 0.01 eV per atom on average in the coupling's effect on the formation energy.", "The hull is built from a list of measured and predicted phases of these elements, in the same method. Most of those were relaxed by a learned potential and then loosely by DFT, which in a few left the potential's cell as it was.", "In our tests the cohesive energies of 22 transition metals missed by 0.4 eV per atom on average, and a compound carries its elements' errors in proportion.", "The states at the Fermi level are averaged over about 0.1 eV.", "The formation energy is relative to ω-Ti (lower in r²SCAN than its usual form), fcc Rh, fcc Ir and fcc Al.", "Our list of phases has no other structure of this formula, so none was compared.", "The magnetic orders were compared without spin–orbit coupling, which is strong on Rh, and can change which is lowest."], "caution": "Some of these results are doubtful; see the notes after them.", "structure": {"cell": {"a": 6.099}, "sites": [["Ti", "4a", 0, 0, 0], ["Rh", "4c", 0.25, 0.25, 0.25], ["Ir", "4d", 0.75, 0.75, 0.75], ["Al", "4b", 0.5, 0.5, 0.5]], "relaxed_in": "r²SCAN", "before_relaxation": {"source": "a calculated one from the Alexandria database", "space_group": "F-43m", "cell": {"a": 6.136}, "sites": [["Ti", "4a", 0, 0, 0], ["Rh", "4c", 0.25, 0.25, 0.25], ["Ir", "4d", 0.75, 0.75, 0.75], ["Al", "4b", 0.5, 0.5, 0.5]]}}, "values": {"formation_energy_eV_per_atom": -1.056, "energy_above_hull_meV_per_atom": 22, "cohesive_energy_eV_per_atom": 6.27, "band_gap_eV": 0.0, "states_at_fermi_level_per_eV_per_atom": 0.5, "unenhanced_sommerfeld_coefficient_mJ_per_K2_per_mol_of_atoms": 1.18, "density_g_per_cm3": 10.83, "volume_Å3_per_atom": 14.18, "magnetic_order": "ferromagnetic", "kind_of_order_is_decided_in_this_method": true, "net_moment_μB_per_formula_unit": 0.83, "formation_energy_with_spin_orbit_eV_per_atom": -1.045, "band_gap_with_spin_orbit_eV": 0.0, "states_at_fermi_level_with_spin_orbit_per_eV_per_atom": 0.52, "dimensions_of_bonding": 3, "is_polar": false, "nearest_neighbours_Å": {"Ir–Al": 2.64, "Rh–Al": 2.64, "Ti–Rh": 2.64}, "neighbours": {"Ti": "4 Rh at 2.64 Å, 4 Ir at 2.64 Å and 6 Al at 3.05 Å", "Rh": "4 Ti at 2.64 Å, 4 Al at 2.64 Å and 6 Ir at 3.05 Å", "Ir": "4 Al at 2.64 Å, 4 Ti at 2.64 Å and 6 Rh at 3.05 Å", "Al": "4 Rh at 2.64 Å, 4 Ir at 2.64 Å and 6 Ti at 3.05 Å"}, "lowest_mixture_of_other_formulas": [{"formula": "Ir2TiAl", "space_group": "I4/mmm", "share_of_atoms": 0.5, "formation_energy_eV_per_atom": -1.078, "structure_is_from": "OQMD"}, {"formula": "Rh2TiAl", "space_group": "I4/mmm", "share_of_atoms": 0.5, "formation_energy_eV_per_atom": -1.077, "structure_is_from": "OQMD"}], "energy_above_that_mixture_meV_per_atom": 22}, "notes_on_the_results": {"notes": ["DFT often gives a metal weak moments that the real one lacks, so this one's may not be real."]}, "run_times": {"relaxation_and_ground_state": ["The learned potential PET-MAD, first guess at the structure, which DFT may not use (4 atoms): 13 s on 4 vCPUs (AMD EPYC).", "Our DFT code, r²SCAN single point, 10 runs: from 5 s (4 atoms, 8×8×8 k-mesh, light settings) to 37 s (16 atoms, 128 k-points, spin-polarised, light settings) on 4 vCPUs (AMD EPYC), summing to 2.5 min.", "Our DFT code, r²SCAN single point (8 atoms, 2,048 k-points, spin-polarised): 27 s on 16 vCPUs (AMD EPYC).", "Our DFT code, r²SCAN relaxation (4 atoms, 9×9×9 k-mesh, spin-polarised, 5 steps): 10 s on 4 vCPUs (AMD EPYC).", "Our DFT code, r²SCAN relaxation (4 atoms, 16×16×16 k-mesh, spin-polarised, 4 steps): 15 s on 16 vCPUs (AMD EPYC).", "Our DFT code, r²SCAN single point (8 atoms, 256 k-points, spin-polarised, light settings): 25 s on 4 vCPUs (AMD EPYC).", "Our DFT code, r²SCAN single point with band energies, 2 runs (4 atoms, 16×16×16 k-mesh, spin-polarised): 19 s (bands at 11 k-points) and 26 s (bands at 132 k-points) on 4 vCPUs (AMD EPYC).", "Our DFT code, r²SCAN single point with density of states (4 atoms, 13×13×13 k-mesh, spin-polarised): 17 s on 4 vCPUs (AMD EPYC).", "Our DFT code, r²SCAN+SOC single point with density of states (4 atoms, 13×13×13 k-mesh): 24 s on 16 vCPUs (AMD EPYC).", "Together these used 35 vCPU-minutes."]}}